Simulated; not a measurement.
{"formula": "C15H14CuIN6O2", "space_group": "P-1", "property": "spin–orbit splittings at the band edges", "method": {"name": "r²SCAN with spin–orbit coupling", "program": "dft", "known_error": "In our tests on 11 semiconductors with no atom heavier than tellurium, r²SCAN's split-off energies were typically 5% under the measured ones (in Carrier and Wei, arXiv:cond-mat/0403409), while its gaps are usually too narrow, and its spin splittings have had only one test against measurement (Sakano et al., arXiv:1205.3005)."}, "notes": ["The bands, and so the gap, were made self-consistent with spin–orbit coupling, with no atom moved.", "The crystal has an inversion, which with time reversal keeps every level twofold, so no band's spins are split.", "Coordinates of k are in the reciprocal axes of the conventional cell.", "The remaining notes are on the crystal's structure and ground state.", "r²SCAN+rVV10 puts Cu's and Ag's filled d levels too high, so such a compound's gap is typically 0.6 to 1.1 eV too narrow, and can close."], "structure": {"cell": {"a": 9.553, "b": 9.859, "c": 10.124, "alpha": 101.79, "beta": 96.07, "gamma": 116}, "sites": [["Cu", "2i", 0.0997, 0.1463, 0.103], ["C", "2i", 0.13, 0.7169, 0.9163], ["C", "2i", 0.1443, 0.5849, 0.8512], ["C", "2i", 0.1623, 0.7676, 0.3492], ["C", "2i", 0.22, 0.8783, 0.4933], ["C", "2i", 0.2526, 0.8388, 0.0226], ["C", "2i", 0.2774, 0.5654, 0.8891], ["C", "2i", 0.2864, 0.8202, 0.5981], ["C", "2i", 0.3104, 0.3285, 0.5847], ["C", "2i", 0.3128, 0.4606, 0.5563], ["C", "2i", 0.387, 0.8228, 0.0577], ["C", "2i", 0.3993, 0.6888, 0.9923], ["C", "2i", 0.4337, 0.338, 0.6825], ["C", "2i", 0.4298, 0.3857, 0.2742], ["C", "2i", 0.4355, 0.5204, 0.2455], ["C", "2i", 0.4452, 0.6029, 0.6303], ["O", "2i", 0.0267, 0.6241, 0.357], ["O", "2i", 0.4234, 0.8124, 0.5523], ["N", "2i", 0.0079, 0.501, 0.7506], ["N", "2i", 0.0121, 0.2979, 0.1487], ["N", "2i", 0.0823, 0.427, 0.251], ["N", "2i", 0.316, 0.2301, 0.2247], ["N", "2i", 0.365, 0.1459, 0.2816], ["N", "2i", 0.4924, 0.7556, 0.6344], ["H", "2i", 0.1209, 0.8141, 0.2737], ["H", "2i", 0.1224, 0.8955, 0.5273], ["H", "2i", 0.2107, 0.214, 0.5305], ["H", "2i", 0.2002, 0.7025, 0.5993], ["H", "2i", 0.22, 0.4539, 0.4799], ["H", "2i", 0.2532, 0.7373, 0.3176], ["H", "2i", 0.2422, 0.941, 0.0723], ["H", "2i", 0.2845, 0.4612, 0.8395], ["H", "2i", 0.3118, 0.9924, 0.4898], ["H", "2i", 0.3262, 0.9006, 0.7022], ["H", "2i", 0.3411, 0.5126, 0.1703], ["H", "2i", 0.4238, 0.2305, 0.7021], ["H", "2i", 0.4876, 0.9165, 0.1367], ["H", "2i", 0.5089, 0.6841, 0.0237], ["I", "2i", 0.1161, 0.1013, 0.8408]], "relaxed_in": "r²SCAN+rVV10", "starting_structure": "a measured one from the Crystallography Open Database"}, "values": {"r²SCAN_gap_without_the_coupling_eV": 1.48, "r²SCAN_gap_with_the_coupling_eV": 1.44, "valence_top_at": "zone-boundary point k = (0.5, −0.5, 0)", "conduction_bottom_at": "zone-boundary point k = (0, 0, 0.5)", "valence_spin_splitting_meV": 0, "valence_spin_splitting_coefficient_α_eV_Å": 0, "conduction_spin_splitting_meV": 0, "conduction_spin_splitting_coefficient_α_eV_Å": 0}, "ground_state": {"method": "r²SCAN+rVV10", "program": "dft", "energy_above_hull_meV_per_atom": 370, "magnetic_order": "none"}, "notes_on_the_results": {"notes": ["Without the coupling, neither edge is a threefold level that lies clear of the other bands, so no split-off energy is given.", "The remaining notes are on the crystal's structure and ground state.", "Its volume ends 7% smaller than in the measured structure from which it began. The calculation leaves out thermal and zero-point expansion."]}, "run_times": {"this_property": ["r²SCAN single point, 2 runs (78 atoms): 14 s (18 k-points) and 28 s (60 k-points) on 16 vCPUs (AMD EPYC).", "r²SCAN single point with band energies, 2 runs (78 atoms, 18 k-points): 23 s (bands at 29 k-points) and 24 s (bands at 38 k-points) on 16 vCPUs (AMD EPYC).", "r²SCAN+SOC single point with band energies (78 atoms, 18 k-points, with a search for the band edges over many further k-points): 53 s on 16 vCPUs (AMD EPYC).", "Together these used 38 vCPU-minutes."]}}